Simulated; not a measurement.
{"formula": "Sr4CrTa3O12", "space_group": "Im-3m", "property": "Bader charges", "method": {"name": "r²SCAN+U (U = 1 eV on Cr), with Bader's analysis of the density", "program": "our DFT code", "known_error": "In our tests on over 100 crystals, our DFT code's and VASP's mean charges of an element differed by 0.01 e in the median, and by about 0.3 e at most, in perchlorates, where our DFT code's match a calculation with all the electrons."}, "notes": ["A Bader charge is not an oxidation state: in a salt it's usually smaller, and in an alloy it also counts how the atoms share the space.", "Our own script averages the atoms' charges, and gives any maximum of the density on a bond between two like atoms of a non-metal or metalloid to those atoms.", "Electrons between the atoms, as in an electride, count as an atom's unless the density has a maximum there.", "The values leave out spin–orbit coupling.", "The remaining notes are on the crystal's structure and ground state.", "r²SCAN+U can choose the wrong magnetic order, or give one to a crystal that really has none."], "caution": "The crystal's structure or ground state is in some doubt; see the notes after the results.", "values": {"mean_charges_e": {"Sr": 1.63, "Cr": 1.85, "Ta": 2.74, "O": -1.38}, "mean_basin_volumes_Å3": {"Sr": 16.2, "Cr": 7.7, "Ta": 9.3, "O": 12.9}}, "structure": {"cell": {"a": 7.989}, "sites": [["Sr", "8c", 0.25, 0.25, 0.25], ["Cr", "2a", 0, 0, 0], ["Ta", "6b", 0, 0.5, 0.5], ["O", "12d", 0.25, 0, 0.5], ["O", "12e", 0.2504, 0, 0]], "relaxed_in": "r²SCAN+U (U = 1 eV on Cr)", "starting_structure": "a calculated one from the Alexandria database"}, "ground_state": {"method": "r²SCAN+U", "program": "our DFT code", "energy_above_hull_meV_per_atom": 79, "magnetic_order": "ferromagnetic"}, "notes_on_the_results": {"notes": ["The remaining notes are on the crystal's structure and ground state.", "The lowest calculated mixture of competing phases rests on the fitted energy of Cr, with which that metal's compounds are usually off by 0.1 eV for each of its atoms, and seldom by over 0.3. Alloys and other metal-rich compounds of Cr are left out in r²SCAN+U, and one of them might lower the mixture.", "The ground state's Fermi level lies about 1.1 eV above a gap of about 1.9 eV, with 2 electrons between them for every 20 atoms.", "The crystal comes out as a metal with its U, which suits insulators: a U favours moments, and an order of charges or orbitals that would open a gap can be missed."]}, "run_times": {"this_property": ["Our DFT code, r²SCAN+U single point with Bader charges (20 atoms, 7×7×7 k-mesh, spin-polarised): 19 s on 16 vCPUs (AMD EPYC)."]}}